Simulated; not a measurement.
{"formula": "Rb4Ac3PuO8", "space_group": "R-3m", "property": "relaxed structure and formation energy", "method": {"name": "r²SCAN+U (U = 1 eV on Pu)", "program": "dft", "known_error": "On 18 oxides and halides of Np and Pu in our tests, each left out of the fit of its elements' energies, it missed measured formation enthalpies by 0.04 eV per atom on average, but, partly against estimated enthalpies, it put some halides 0.05 to 0.27 too low."}, "notes": ["A learned potential took the relaxation's first steps, and DFT finished it. No distortion of lower symmetry was looked for, except any that an order of spins or orbitals brings, so the crystal may be unstable against one.", "The values with spin–orbit coupling rest on a further run, with no atom moved and the spins started along c. All the others leave it out.", "The hull is built from a list of measured and predicted phases of these elements, in the same method. Most of those were relaxed by a learned potential and then loosely by DFT, which in a few left the potential's cell as it was.", "The energies of the metals with a U, and of O₂, F₂ and Cl₂, each have a shift that is fitted to measured formation enthalpies.", "The density takes Pu's mass number as 244.", "A label such as Rb1 counts that element's sites, in the structure's order.", "The formation energy is relative to bcc Rb, fcc Ac, Pu's fitted energy and O₂'s fitted energy.", "Our list of phases has no other structure of this formula, so none was compared.", "The moments on plutonium are the spins alone, without the orbital moment, which opposes the spin and is usually as large or larger. The real moments on plutonium, and their order, may be quite different, or they may vanish. With five 5f electrons plutonium's real moment is about 1 μB at most, and with six it is zero, so a larger spin here doesn't mean a larger real moment.", "Actinium and plutonium have no stable isotopes, so this crystal is radioactive.", "The formation energy isn't corrected for spin–orbit coupling.", "In our tests on NpO₂ and PuO₂, the gap in r²SCAN+U was 0.9 to 1.4 eV too narrow (against the measured gaps in McCleskey et al., J. Appl. Phys. 113, 013515, 2013).", "With spin–orbit coupling a gap in r²SCAN+U is usually too narrow, so it needn't be nearer the real one than the gap without.", "r²SCAN+U can choose the wrong magnetic order, or give one to a crystal that really has none."], "caution": "Some of these results are doubtful; see the notes after them.", "structure": {"cell": {"a": 7.631, "c": 19.693}, "sites": [["Rb", "3a", 0, 0, 0], ["Rb", "9e", 0.5, 0, 0], ["Ac", "9d", 0.5, 0, 0.5], ["Pu", "3b", 0, 0, 0.5], ["O", "6c", 0, 0, 0.2294], ["O", "18h", 0.1607, 0.8393, 0.5613]], "relaxed_in": "r²SCAN+U (U = 1 eV on Pu)", "before_relaxation": {"source": "a calculated one from the Alexandria database", "space_group": "R-3m", "cell": {"a": 7.653, "c": 19.919}, "sites": [["Rb", "3a", 0, 0, 0], ["Rb", "9e", 0.5, 0, 0], ["Ac", "9d", 0.5, 0, 0.5], ["Pu", "3b", 0, 0, 0.5], ["O", "6c", 0, 0, 0.2286], ["O", "18h", 0.159, 0.841, 0.5604]]}}, "values": {"formation_energy_eV_per_atom": -2.792, "energy_above_hull_meV_per_atom": 8, "band_gap_eV": 1.45, "density_g_per_cm3": 7.0, "volume_Å3_per_atom": 20.69, "magnetic_order": "antiferromagnetic", "kind_of_order_is_decided_in_this_method": true, "net_moment_μB_per_formula_unit": 0.0, "band_gap_with_spin_orbit_eV": 1.19, "dimensions_of_bonding": 3, "is_polar": false, "nearest_neighbours_Å": {"Pu–O": 2.44, "Ac–O": 2.53, "Rb–O": 3.0}, "neighbours": {"Rb1": "6 O at 3.08 Å [RbO₆ octahedron, angles 80 to 100°]", "Rb2": "6 O (4 at 3.00 and 2 at 3.01 Å) [RbO₆ octahedron, angles 76 to 104°]", "Ac": "6 O (2 at 2.53 and 4 at 2.55 Å) [AcO₆ octahedron, angles 78 to 102°]", "Pu": "6 O at 2.44 Å [PuO₆ octahedron, angles 82 to 98°]", "O1": "3 Ac at 2.53 Å and 3 Rb at 3.01 Å", "O2": "1 Pu at 2.44 Å, 2 Ac at 2.55 Å and 3 Rb (2 at 3.00 and 1 at 3.08 Å)"}, "shortest_distances_of_other_pairs_Å": {"Rb–Rb": 3.82, "Ac–Ac": 3.82, "Ac–Pu": 3.82, "Rb–Ac": 3.95, "Rb–Pu": 3.95}, "lowest_mixture_of_other_formulas": [{"formula": "Rb2PuO3", "space_group": "C2/m", "share_of_atoms": 0.375, "formation_energy_eV_per_atom": -2.512, "structure_is_by_analogy": true}, {"formula": "Ac2O3", "space_group": "P-3m1", "share_of_atoms": 0.312, "formation_energy_eV_per_atom": -3.688, "structure_is_from": "the Materials Project"}, {"formula": "RbAcO2", "space_group": "R-3m", "share_of_atoms": 0.25, "formation_energy_eV_per_atom": -2.822, "structure_is_by_analogy": true}, {"formula": "Rb", "share_of_atoms": 0.062}], "energy_above_that_mixture_meV_per_atom": 8}, "notes_on_the_results": {"notes": ["Through its 6 O, Ac shares edges with 4 Ac and 2 Pu. Through its 6 O, Pu shares edges with 6 Ac. That count leaves out Rb.", "An order of the f orbitals shifts atoms by up to 0.01 Å, which is averaged out in the structure that is given. Before that averaging, Pu has 6 O (4 at 2.44 and 2 at 2.46 Å).", "Occupations of the f shells' natural orbitals, out of 1 for each spin, with U = 1 eV on Pu: Pu, majority 0.99 × 4, 0.98, 0.09, 0.06 and minority 0.06, 0.04, 0.03, 0.02 × 3, 0.00. These 5f orbitals are found without spin–orbit coupling, which would mix them, so the real states are combinations of them.", "The electrons with a U may settle in several states, and this is the lowest that a search found in this cell. The orbitals with a U have less symmetry than the starting structure, and the atoms were free to follow.", "Whether the band gap is direct is left open, since the calculated cell, of 32 atoms, is nearly 8 copies of a smaller one, whose bands it folds together.", "Its band edges weren't searched for again with spin–orbit coupling, so its gap with that may be too wide."]}, "run_times": {"relaxation_and_ground_state": ["The learned potential PET-OMat, first guess at the structure, which DFT may not use (16 atoms): 10 s on 4 vCPUs (AMD EPYC).", "r²SCAN+U single point, 9 runs (16 atoms, spin-polarised): from 35 s (36 k-points, light settings) to 5.1 min (48 k-points, light settings) on 4 vCPUs (Intel Xeon), summing to 13 min.", "r²SCAN+U single point, 6 runs (32 atoms, spin-polarised, light settings): from 19 s (8 k-points) to 33 s (24 k-points) on 16 vCPUs (Intel Xeon), summing to 2.5 min.", "r²SCAN+U search for the lowest filling of the orbitals, 2 runs (spin-polarised, light settings): 2.5 min (16 atoms, 2×2×2 k-mesh) and 12 min (32 atoms, 4 k-points) on 4 vCPUs (Intel Xeon).", "r²SCAN+U relaxation, 4 runs (16 atoms, spin-polarised): from 73 s (3×3×3 k-mesh, 7 steps) to 2.6 min (128 k-points, 2 steps) on 16 vCPUs (Intel Xeon), summing to 7.9 min.", "r²SCAN+U relaxation (32 atoms, 64 k-points, spin-polarised, 5 steps): 39 min on 32 vCPUs (Intel Xeon).", "r²SCAN+U relaxation, with its SCF unconverged (32 atoms, 64 k-points, spin-polarised, 1 step): 37 min on 16 vCPUs (Intel Xeon).", "r²SCAN+U single point with band energies, 3 runs (32 atoms, spin-polarised): from 52 s (12 k-points, bands at 12 k-points) to 5.9 min (64 k-points, bands at 94 k-points) on 16 vCPUs (Intel Xeon), summing to 8.7 min.", "r²SCAN+U+SOC single point with band energies (32 atoms, 12 k-points, bands at 12 k-points): 18 min on 16 vCPUs (Intel Xeon).", "Together these used 43 vCPU-hours."]}}